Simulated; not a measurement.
{"formula": "GaGeO3", "space_group": "P-31m", "property": "quasiparticle band gap", "method": {"name": "G₀W₀ from r²SCAN, without phonons or spin–orbit coupling, but for the values that name the coupling", "program": "dft", "known_error": "In our tests on 25 oxides such as SnO₂, CaO and LaAlO₃, G₀W₀ from r²SCAN missed 12 measured band gaps by 0.4 eV on average, either way, and lay 0.3 above 13 edges of absorption."}, "notes": ["For the gap with spin–orbit coupling, each band edge is moved as the coupling moves it in r²SCAN.", "Excitons absorb light below this gap: by some tens of meV in a covalent semiconductor, by up to several tenths of an eV in an oxide, and by 1 to 4 eV where molecular ions or separate groups, such as NO₂⁻ or VO₄³⁻, hold them.", "The DFT code gives the quasiparticle levels, and our own scripts extrapolate them in plane waves and k-points and interpolate them onto a denser mesh of k-points.", "Coordinates of k are in the reciprocal axes of the conventional cell."], "values": {"band_gap_eV": 4.76, "gap_type": "indirect, but nearly direct", "valence_top_at": "near k = (0.67, −0.33, 0.29)", "conduction_bottom_at": "A", "least_direct_gap_eV": 4.83, "least_direct_gap_at": "A", "numerical_error_eV": 0.08, "quasiparticle_weight_at_valence_top": 0.79, "quasiparticle_weight_at_conduction_bottom": 0.83, "gap_between_the_same_states_in_r²SCAN_eV": 3.0, "gap_between_the_same_states_with_bare_exchange_eV": 11.6, "band_gap_with_spin_orbit_eV": 4.76, "least_direct_gap_with_spin_orbit_eV": 4.83}, "structure": {"cell": {"a": 4.956, "c": 5.845}, "sites": [["Ga", "2c", "1/3", "2/3", 0], ["Ge", "2e", 0, 0, 0.2933], ["O", "6k", 0.3378, 0, 0.1868]], "relaxed_in": "r²SCAN", "starting_structure": "a calculated one from the Alexandria database"}, "ground_state": {"method": "r²SCAN", "program": "dft", "energy_above_hull_meV_per_atom": 44, "band_gap_eV": 3.0, "magnetic_order": "none"}, "notes_on_the_results": {"notes": ["On 64 k-points, with the screening and the empty bands cut off at 100 eV, G₀W₀'s gap is an unconverged 4.61 eV. Extrapolating the mesh, from 24 and 64 points, changes that by −0.01 eV. Extrapolating the basis, by runs with harder PAW files and cutoffs of up to 400 eV on a coarser mesh, and by a remainder that is fitted to higher cutoffs in small cells, changes it by +0.15 eV. An edge lies between the mesh's points, where the correction is interpolated. The numerical error is about ±0.08 eV, mostly from the basis.", "Spin–orbit coupling changes r²SCAN's gap by under 0.02 eV."]}, "run_times": {"this_property": ["G₀W₀@r²SCAN quasiparticle energies with their ground state, 5 runs (10 atoms): from 6 s (3 k-points, 327 bands, 100 eV screening cutoff) to 33 s (3 k-points, 1,237 bands, 260 eV screening cutoff) on 4 vCPUs (AMD EPYC), summing to 92 s.", "G₀W₀@r²SCAN quasiparticle energies with their ground state (10 atoms, 3 k-points, 2,312 bands, 400 eV screening cutoff): 46 s on 16 vCPUs (Intel Xeon).", "r²SCAN single point with band energies, 2 runs (10 atoms, 81 k-points): 4 s (bands at 2 k-points) and 7 s (bands at 13 k-points) on 4 vCPUs (Intel Xeon).", "r²SCAN+SOC single point with band energies (10 atoms, 81 k-points, with a search for the band edges over many further k-points): 3 s on one H100 GPU.", "Together these used 19 vCPU-minutes and 3 s of an H100."]}}